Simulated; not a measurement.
{"formula": "Sr3Fe2TeO9", "space_group": "P-3c1", "property": "magnetocrystalline anisotropy and orbital moments", "method": {"name": "r²SCAN with spin–orbit coupling, in the projected form, by second variation, without the spins' canting", "program": "dft", "known_error": "On insulators with first-row d³ or high-spin d⁵ ions in our tests, it missed the measured anisotropy by up to 0.35 meV per magnetic atom. On eight of those in the DFT code, second variation missed by up to 0.13 meV, which was half of that crystal's measured value, and gave the wrong sign for one with a tiny anisotropy. r²SCAN has no unique form for spins that can tilt. On 60 random magnets with small cells, in the DFT code but with older PAW data and coarser k-meshes, the spin–orbit part in its multicollinear form, which we trust less, differed from the projected form's by a median of 21%, and had the other sign for 6."}, "notes": ["The anisotropy is for 0 K, and includes the dipolar energy. We haven't tested the orbital moments against measurements.", "An element's sites are numbered as they come in the structure.", "The remaining notes are on the crystal's structure and ground state.", "In our tests on oxides, the gap in r²SCAN with a U missed measured ones by 0.5 eV on average, and was about as often too wide as too narrow.", "r²SCAN+U can choose the wrong magnetic order, or give one to a crystal that really has none."], "caution": "Some of these results are doubtful; see the notes after them.", "structure": {"cell": {"a": 5.596, "c": 13.686}, "sites": [["Sr", "2a", 0, 0, 0.25], ["Sr", "4d", "1/3", "2/3", 0.0886], ["Fe", "4d", "1/3", "2/3", 0.3246], ["Te", "2b", 0, 0, 0], ["O", "6f", 0.4642, 0, 0.25], ["O", "12g", 0.1238, 0.3227, 0.9197]], "relaxed_in": "r²SCAN+U (U = 2.5 eV on Fe)", "starting_structure": "a calculated one from the Open Quantum Materials Database"}, "values": {"anisotropy_constant_MJ_per_m3": 0.028, "anisotropy_energy_meV_per_magnetic_atom": 0.016, "easy_axis": "c", "direction_is_clear_of_the_known_error": false, "orbital_moments_μB": {"spins along c": {"Fe": 0.017}, "spins along a": {"Fe": 0.017}}}, "ground_state": {"method": "r²SCAN+U", "program": "dft", "energy_above_hull_meV_per_atom": 0, "magnetic_order": "antiferromagnetic"}, "notes_on_the_results": {"notes": ["In the calculated order, spins are opposed in all of the Fe–Fe pairs at 3.82 Å. The real crystal's pattern can be another.", "Spin–orbit coupling is added to the collinear state by second variation. In r²SCAN the spin moments within atomic spheres are Fe ±3.72, O2 ±0.04 μB. This calculation leaves out the U, so its moments and gap differ from the ground state's. Without spin–orbit coupling, and on a rough k-mesh, the gap is about 2.2 eV.", "The easy axis comes out as c. Spins at right angles to it, along a, cost 0.0164 meV per magnetic atom more, so K = 0.0283 MJ/m³. K is less than semilocal functionals usually miss by in an insulator, so which direction is easier isn't settled.", "In meV per magnetic atom, the energy along a less that along c is made of +0.0298 from spin–orbit coupling in second variation and −0.0135 from the dipolar fields between the atoms (without a sample's shape). Half the change in each element's spin–orbit energy is Sr −0.0025, Fe +0.0228, Te +0.0015, O +0.0066. That splits what two elements cause together equally between them, and would add up to the first part if second order were exact.", "Orbital moments are means over a site's atoms, projected on orthogonalised (Löwdin) atomic orbitals, in second variation, and positive where parallel to the atom's spin.", "The dipolar part is summed over the spin density of the run without spin–orbit coupling. It leaves out each atom's field on itself, taking an atom to be all the points that lie nearest to it. With touching spheres as the atoms, it would be −0.0107 meV per magnetic atom, in place of −0.0135.", "In its projected form, r²SCAN sees the spin density only along the direction that is being tested, so a tilt of the spins away from that direction has no exchange field. Symmetry lets the spins cant when they lie along some of these directions. The projected form leaves out the energy of that canting, which can exceed the whole anisotropy, and reverse its sign. Second variation in the multicollinear form, which includes canting but can also give an ion a false anisotropy, above all one of spin ½, would make the whole energy along a less that along c +0.0084 meV per magnetic atom, in place of +0.0164.", "The finest k-mesh has 288 points, with a smearing of 0.05 eV. The directions are compared by their free energies at that smearing. The PAW data and the cutoff, of 594 eV, are the defaults of the DFT code."]}, "run_times": {"this_property": ["r²SCAN single point (30 atoms, 36 k-points, spin-polarised): 20 s on 8 vCPUs (Intel Xeon).", "NumPy and SciPy, dipolar sum over the spin density: 22 s on 8 vCPUs (Intel Xeon).", "r²SCAN single point with force-theorem magnetic anisotropy, continued from the converged state, 3 runs (30 atoms, 36 k-points, spin-polarised): from 63 s to 4.0 min (288-point k-mesh for the non-self-consistent bands) on 8 vCPUs (Intel Xeon), summing to 8.1 min.", "Together these used 70 vCPU-minutes."]}}